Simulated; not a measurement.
{"formula": "Y3Pt2Si4", "space_group": "C2/m", "property": "plasma frequency and Fermi velocity", "method": {"name": "r²SCAN", "program": "The DFT code and BoltzTraP2 26.3.1", "known_error": "In our tests on 28 metals, its plasma frequencies missed the measured ones by 13% in the median and were mostly too high, most of all in the magnets Fe and FeSn, at 1.7 and 2.6 times the measured."}, "notes": ["BoltzTraP2 interpolated the bands from 2684 irreducible k-points. The sums over the Fermi surface are at 300 K, without spin–orbit coupling. The plasma frequency is Drude's, unscreened. All electrons are taken to have one mean free path λ, which isn't calculated. Correlations that make electrons heavier are left out."], "caution": "The crystal's structure or ground state is in some doubt; see the notes after the results.", "structure": {"cell": {"a": 10.804, "b": 4.108, "c": 8.152, "beta": 101.24}, "sites": [["Y", "2a", 0, 0, 0], ["Y", "4i", 0.3343, 0, 0.3344], ["Pt", "4i", 0.3912, 0, 0.7219], ["Si", "4i", 0.0534, 0, 0.3873], ["Si", "4i", 0.2759, 0, 0.9379]], "relaxed_in": "r²SCAN", "starting_structure": "a calculated one from the Alexandria database"}, "values": {"plasma_frequency_eV": 3.19, "rms_fermi_velocity_1e5_m_per_s": 4.45, "resistivity_times_mean_free_path_1e-16_ohm_m2": 23.4, "lowest_plasma_frequency_eV": 2.49, "highest_plasma_frequency_eV": 3.53, "resistivity_times_mean_free_path_along_best_axis_1e-16_ohm_m2": 19.9, "resistivity_times_mean_free_path_along_worst_axis_1e-16_ohm_m2": 35.8}, "ground_state": {"method": "r²SCAN", "program": "dft", "energy_above_hull_meV_per_atom": 9, "magnetic_order": "none"}, "notes_on_the_results": {"notes": ["The plasma frequency is 3.53 eV at 4° from [10−1], 3.44 along b and 2.49 at 20° from [101], with a root mean square of 3.19. On their own k-mesh, these sums have 0.39 states per eV and atom at the Fermi level.", "The resistivity times λ is 19.9 × 10⁻¹⁶ Ω m² at 7° from [10−1], 20.0 along b and 35.8 at 23° from [101], with a harmonic mean of 23.4.", "The remaining notes are on the crystal's structure and ground state.", "The crystal's relaxation moved far from the starting structure."]}, "run_times": {"this_property": ["r²SCAN single point with band energies, 8 runs (9 atoms, 240 k-points): from 16 s (bands at 132 k-points) to 37 s (bands at 1,342 k-points) on 16 vCPUs (Intel Xeon), summing to 3.3 min.", "BoltzTraP2, band interpolation and Boltzmann transport, 4 runs (9 atoms): from 3 s (5 bands, 132 irreducible k-points) to 32 s (6 bands, 2,684 irreducible k-points) on 4 vCPUs (Intel Xeon), summing to 45 s.", "Together these used 55 vCPU-minutes."]}}